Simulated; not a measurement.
{"formula": "La5Ru3Al2", "space_group": "I2_13", "property": "dilute substitutional solute", "of": {"solute": "Si"}, "method": {"name": "r²SCAN supercell, relaxed in a fixed cell and corrected for its strain", "program": "dft", "known_error": "In pure non-magnetic metals, plain r²SCAN missed 22 measured heats of solution by 0.13 eV on average and up to 0.5, 32 changes of volume by 0.6 Å³ and up to 3.8, with transition metals' the worst, and 18 bindings with a vacancy by 0.07 eV and up to 0.2, and all three heats at saturation were 0.3 to 0.7 eV too high; no compound was checked."}, "notes": ["One atom of Si took the place of one of Al or Ru or La in a supercell of 60 atoms that repeats every 10.0 Å, and the atoms were relaxed in the fixed cell. Each of four unlike sites was calculated.", "An element's sites are numbered in the order in which the structure lists them."], "values": {"replaces": "Al", "heat_of_solution_from_its_element_eV": -1.63, "chemical_potential_of_the_replaced_atom_for_that_heat_from_its_element_eV": -1.09, "heat_of_solution_at_saturation_eV": 0.17, "change_of_volume_Å3_per_solute_atom": -4.2}, "structure": {"cell": {"a": 9.952}, "sites": [["La", "8a", 0.1049, 0.1049, 0.1049], ["La", "12b", 0.4405, 0, 0.25], ["Ru", "12b", 0.8655, 0, 0.25], ["Al", "8a", 0.2924, 0.2924, 0.2924]], "relaxed_in": "r²SCAN", "starting_structure": "a calculated one from the Materials Project"}, "ground_state": {"method": "r²SCAN", "program": "dft", "energy_above_hull_meV_per_atom": 0, "magnetic_order": "none"}, "notes_on_the_results": {"notes": ["Its heat of solution on Al is −1.63 eV, counted from Si (space group Fd-3m), so dissolving it gives off heat. That is for the growth of the host that favours the solute most, with a chemical potential, counted from the element at 0 K, of −1.09 eV for Al, in equilibrium with solid La₂Ru from OQMD and solid RuAl from the Materials Project. The heat would be −0.89 eV on Ru, −0.55 eV on La1 and 1.17 eV on La2, in the growth that favours each. So those differences needn't be site preferences. The Si prefers the site of Al to that of La1 by 1.08 eV where the host is grown poorest in Al or La, and the site of Al to that of Ru by 0.49 eV where it is poorest in Ru. At saturation the heat on Al is 0.17 eV, with chemical potentials, counted from the elements at 0 K, of −1.71 eV for Si and −1.00 eV for Al, in equilibrium with solid La₂Ru from OQMD, solid LaRuSi from the Materials Project and solid La₅RuSi₂ (structure by analogy). That heat depends on how stable solid La₂Ru and solid La₅RuSi₂ really are, for which only a predicted structure was used. The higher the heat at saturation, the less dissolves.", "With the Si on Al, relaxing moves the nearest atoms: 3 Ru by 0.11 Å inwards. The Si ends 0.06 Å off the site, and as nearest neighbours has 3 Ru at 2.52 Å. By the cell's stress and the host's bulk modulus, each atom of Si would shrink the crystal by 4.2 Å³, or 17% of a mean atom's volume. This state has no moments, and no run started with one on the solute.", "On Ru the Si would change the volume by +9.0 Å³, and has 2 Al at 2.72 Å and 4 La at 3.01 to 3.08 Å. On La1 it would change the volume by −13.3 Å³, ends 0.60 Å off the site, and has 3 Ru at 2.52 Å. On La2 it would change the volume by −15.4 Å³, ends 0.75 Å off the site, and has 2 Ru at 2.46 Å and 2 Al at 2.74 Å.", "No site between the atoms was calculated. Each cell was relaxed again after the Si had been pushed 0.3 Å off its place, so that no symmetry could hold it. That gained no more than 0.02 eV. A lower form may still have been missed. Zero-point motion and the entropy of vibrations are left out."]}, "run_times": {"this_property": ["Choice of a supercell: 2 s on 16 vCPUs (AMD EPYC).", "r²SCAN single point, 10 runs: from 2.1 min (20 atoms, 360 k-points) to 16 min (60 atoms, 15 k-points, spin-polarised) on 16 vCPUs (AMD EPYC), summing to 64 min.", "r²SCAN single point (60 atoms, 120 k-points, spin-polarised): 26 min on 32 vCPUs (Intel Xeon).", "r²SCAN relaxation in a fixed cell, 13 runs (60 atoms, 15 k-points): from 81 s (5 steps) to 11 min (spin-polarised, 7 steps) on 16 vCPUs (AMD EPYC), summing to 42 min.", "Together these used 42 vCPU-hours.", "Its runs, timed or not, include those on the perfect crystal, but not any shared ones behind its elements' energies and its competing phases."]}}